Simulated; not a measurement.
{"formula": "Sc3Ru2PdSn3", "space_group": "P-62m", "property": "Mössbauer parameters", "of": {"nucleus": "119Sn"}, "method": {"name": "r²SCAN", "program": "dft", "known_error": "In our tests its isomer shifts missed 27 measured ones by 0.12 mm/s on average, and its splittings were typically a quarter off, and too large for tin(II)."}, "notes": ["The parameters are for atoms at rest. Velocities are for the γ ray of 23.87 keV. The splitting has the sign of eQVzz, for the excited level's tabulated quadrupole moment Q of −132 mb (Stone, IAEA, INDC(NDS)-0833, 2021).", "The isomer shift is against CaSnO₃ or SnO₂, from the density at the nucleus by a straight line that is fitted to the measured shifts of 27 sites. How well it ranks similar crystals hasn't been tested.", "Spin–orbit coupling is left out, which can move the gradients at and beside Sn. In our tests it moved some heavy elements' by next to nothing, and Bi's in Bi₂Se₃ by over half."], "values": {"sites": {"Sn": {"isomer_shift_mm_per_s": 1.69, "quadrupole_splitting_mm_per_s": -1.49, "Vzz_1e21_V_per_m2": 16.5, "asymmetry": 0.76, "Vzz_axis": "along c"}}}, "structure": {"cell": {"a": 7.574, "c": 3.41}, "sites": [["Sc", "3f", 0.3928, 0, 0], ["Ru", "2d", "1/3", "2/3", 0.5], ["Pd", "1a", 0, 0, 0], ["Sn", "3g", 0.7178, 0, 0.5]], "relaxed_in": "r²SCAN", "starting_structure": "a calculated one from the Alexandria database"}, "ground_state": {"method": "r²SCAN", "program": "dft", "energy_above_hull_meV_per_atom": 75, "magnetic_order": "none"}, "notes_on_the_results": {"notes": ["By Löwdin's projections, Sn's valence shell holds 1.37 s and 3.01 p electrons, of which the p orbital along the axis of Vzz holds 0.89 electrons, and the two across it 1.06 each on average. These counts move charge from anions to cations, so they compare only between sites with like neighbours, and to about 0.03 electron. In our tests an imbalance of under 0.2 electron followed the gradient poorly. In a few test crystals an s electron was worth about +3.6 mm/s of shift, and a p electron −0.4."]}, "run_times": {"this_property": ["r²SCAN single point with electric field gradients (9 atoms, 2,904 k-points): 20 s on 16 vCPUs (AMD EPYC).", "r²SCAN single point with electric field gradients (9 atoms, 1,539 k-points): 43 s on 4 vCPUs (AMD EPYC).", "r²SCAN single point (9 atoms, 735 k-points): 37 s on 4 vCPUs (AMD EPYC).", "Together these used 11 vCPU-minutes."]}}